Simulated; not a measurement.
{"formula": "LaY3Sb4", "space_group": "Cmmm", "property": "relaxed structure and formation energy", "method": {"name": "r²SCAN+rVV10", "program": "dft"}, "notes": ["A learned potential took the relaxation's first steps, and DFT finished it. No distortion of lower symmetry was looked for, except any that an order of spins or orbitals brings, so the crystal may be unstable against one.", "The values with spin–orbit coupling rest on a further run, with no atom moved. All the others leave it out.", "The hull is built from a list of measured and predicted phases of these elements, in the same method. Most of those were relaxed by a learned potential and then loosely by DFT, which in a few left the potential's cell as it was.", "In our tests the cohesive energies of 22 transition metals missed by 0.4 eV per atom on average, and a compound carries its elements' errors in proportion.", "The states at the Fermi level are averaged over about 0.1 eV.", "A label such as Y1 counts that element's sites, in the structure's order.", "The formation energy is relative to double hcp La, hcp Y (ferromagnetic in r²SCAN+rVV10, unlike the real metal; the moments lower that metal by about 40 meV per Y atom) and rhombohedral Sb.", "Our list of phases has no other structure of this formula, so none was compared."], "values": {"formation_energy_eV_per_atom": -1.422, "energy_above_hull_meV_per_atom": 12, "cohesive_energy_eV_per_atom": 4.98, "band_gap_eV": 0.0, "states_at_fermi_level_per_eV_per_atom": 0.1, "unenhanced_sommerfeld_coefficient_mJ_per_K2_per_mol_of_atoms": 0.24, "density_g_per_cm3": 6.0, "volume_Å3_per_atom": 30.86, "magnetic_order": "none", "formation_energy_with_spin_orbit_eV_per_atom": -1.424, "band_gap_with_spin_orbit_eV": 0.0, "states_at_fermi_level_with_spin_orbit_per_eV_per_atom": 0.1, "dimensions_of_bonding": 3, "is_polar": false, "nearest_neighbours_Å": {"Y–Sb": 3.08, "La–Sb": 3.19}, "neighbours": {"La": "6 Sb at 3.19 Å [octahedron]", "Y1": "6 Sb at 3.08 Å [octahedron]", "Y2": "6 Sb at 3.14 Å [octahedron]", "Sb1": "4 Y (2 at 3.08 and 2 at 3.14 Å) and 2 La at 3.19 Å", "Sb2": "5 Y (1 at 3.08 and 4 at 3.14 Å) and 1 La at 3.19 Å"}, "lowest_mixture_of_other_formulas": [{"formula": "YSb", "space_group": "Fm-3m", "share_of_atoms": 0.75, "formation_energy_eV_per_atom": -1.405, "structure_is_from": "the Materials Project"}, {"formula": "LaSb", "space_group": "Fm-3m", "share_of_atoms": 0.25, "formation_energy_eV_per_atom": -1.52, "structure_is_from": "the Materials Project"}], "energy_above_that_mixture_meV_per_atom": 12}, "structure": {"cell": {"a": 8.868, "b": 12.544, "c": 4.439}, "sites": [["La", "2a", 0, 0, 0], ["Y", "2b", 0.5, 0, 0], ["Y", "4f", 0.25, 0.25, 0.5], ["Sb", "4h", 0.2591, 0, 0.5], ["Sb", "4i", 0, 0.2544, 0]], "relaxed_in": "r²SCAN+rVV10", "before_relaxation": {"source": "a calculated one from the Alexandria database", "space_group": "Cmmm", "cell": {"a": 8.898, "b": 12.586, "c": 4.457}, "sites": [["La", "2a", 0, 0, 0], ["Y", "2b", 0.5, 0, 0], ["Y", "4f", 0.25, 0.25, 0.5], ["Sb", "4h", 0.2587, 0, 0.5], ["Sb", "4i", 0, 0.2542, 0]]}}, "notes_on_the_results": {"notes": ["The relaxed crystal is itself among the listed phases, one from Alexandria.", "No lower state came from starting with parallel spins.", "It has no gap, as the valence and conduction bands overlap, by at least 0.68 eV.", "With spin–orbit coupling it has no gap, as the valence and conduction bands overlap by at least 0.89 eV. Without it there is none, as they overlap by at least 0.68 eV. The two overlaps come from different k-points, so a change in them needn't all be the coupling's."], "on_the_method": {"known_error": "On compounds with a large volume per atom in our tests, it missed measured formation enthalpies by 0.06 eV per atom and volumes by 1.7% on average. Its competing phases and elements may have used any of our builds. Put on one zero, their energies agreed within 0.13 meV per atom in nine of ten, but about one magnetic run in fifty ended in another state."}}, "run_times": {"relaxation_and_ground_state": ["The learned potential PET-MAD, first guess at the structure, which DFT may not use (8 atoms): 15 s on 4 vCPUs (Intel Xeon).", "r²SCAN+rVV10 single point, 4 runs (8 atoms): from 10 s (120 k-points, light settings) to 17 s (120 k-points, spin-polarised, light settings) on 4 vCPUs (AMD EPYC), summing to 58 s.", "r²SCAN+rVV10 single point (8 atoms, 384 k-points): 8 s on 16 vCPUs (AMD EPYC).", "r²SCAN+rVV10 relaxation (8 atoms, 144 k-points, 4 steps): 9 s on 16 vCPUs (AMD EPYC).", "r²SCAN+rVV10 single point with band energies, 2 runs (8 atoms, 225 k-points): 12 s (bands at 166 k-points) and 17 s (bands at 480 k-points) on 16 vCPUs (AMD EPYC).", "r²SCAN+rVV10 single point with band energies (8 atoms, 225 k-points, bands at 8 k-points): 18 s on 4 vCPUs (AMD EPYC).", "r²SCAN+rVV10 single point with density of states (8 atoms, 105 k-points, 840-point k-mesh for the density of states): 8 s on 16 vCPUs (AMD EPYC).", "r²SCAN+rVV10+SOC single point with density of states (8 atoms, 105 k-points, 840-point k-mesh for the density of states): 31 s on 16 vCPUs (AMD EPYC).", "r²SCAN+rVV10+SOC single point with band energies (8 atoms, 105 k-points, bands at 12 k-points): 12 s on 16 vCPUs (AMD EPYC).", "Together these used 32 vCPU-minutes."]}}